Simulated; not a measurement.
{"material": "HfW₂ on Si(110)", "family": "metallic compounds on silicon and germanium", "design": {"semiconductor": "Si", "face": "(110)", "contact": "HfW2"}, "name": "HfW₂ on Si(110)", "semiconductor": "Si", "semiconductor_face": "(110)", "contact": "HfW2", "contact_structure": "relaxed from COD 1538989", "contact_space_group": "Fd-3m", "spin": "none, so any magnetic order is left out", "terminating_element": null, "segregated_element": null, "method": "Periodic cells of alternating semiconductor and contact, each with two interfaces and its own orientation of the contact, which takes the strain. The learned potential PET-MAD chose each cell's endings and arrangement. Our DFT code then relaxed all but the semiconductor's middle in r²SCAN (PAW, 480 eV). A barrier joins r²SCAN's Fermi level to the bulk's HSE06 band edges through the electrostatic potential in that middle, with spin–orbit coupling in the valence edge. It and the interface energy are means of the cell's two interfaces. The interface energy is against the bulk semiconductor and the strained contact, whose strain energy is the learned potential's, at the chemical potentials given, which are in the middle of any range that is left free, and against the pure element for any added atoms. That with no reservoir has each cell at the potentials that favour it least, of those that the two crystals allow. A relaxation has settled once its forces are under 0.12 eV/Å and the next step promises under 0.03 eV, or once they are under 0.35 eV/Å and two steps have gained under 0.03 eV.", "check_against_measurements": {"summary": "This method failed its comparison with measurements on such contacts. Against published barriers of 12 compound contacts on Si and Ge, half of them sputtered nitrides and most with one reading, it was 0.30 eV off (root mean square). The difference between two contacts was 0.36 eV off, which is worse than the 0.26 eV of predicting none, and had the right sign in only 7 of 18 pairs that differ by 0.2 eV or more. Three of the nitrides, including the worst miss, had an amorphous layer at the interface, which the calculation lacks, but it fails without them too. SiGe and interface energies are unchecked. So these values are this method's, and aren't known to be a real contact's.", "properties": {}}, "notes": ["every interface is clean and at 0 K; the search lets the outer 3 to 4 Å of each crystal mix, which for a reactive metal can take up most or all of the contact, as that may be only 11 Å thick", "the search is short and can miss the lowest arrangement, and the barriers have no image lowering or band bending", "the k-mesh is shifted to leave out the zone's centre, so states at a band's very edge aren't sampled; a negative barrier means that the Fermi level lies in the band, and its size is rough", "VASP supplied the band edges' small steps from the k-mesh to the true extrema, and the spin–orbit shift"], "caution": "Some of these results are doubtful; see the notes after them.", "electron_barrier_eV": 0.29, "hole_barrier_eV": 0.83, "hse06_band_gap_eV": 1.12, "interface_energy_J_per_m2": 0.2, "interface_energy_with_no_reservoir_J_per_m2": 0.36, "values_are": "means over the cells", "cells_without_a_result": 0, "barrier_standard_error_eV": 0.08, "barrier_standard_error_is": "from the 0.14 eV by which such a contact's cells usually scatter", "chemical_potentials_against_the_elements_eV": {"Si": 0.0, "Hf": -0.25, "W": -0.12}, "cells": [{"contact_face": "(110)", "contact_strains_percent": [1.4, 1.4], "area_angstrom2": 41.8, "formula": "Hf14Si51W19", "electron_barrier_eV": 0.27, "hole_barrier_eV": 0.85, "interface_energy_J_per_m2": 0.19, "rough_electron_barriers_at_the_semiconductors_upper_and_lower_faces_from_the_field_in_its_middle_eV": [0.38, 0.16], "k_mesh": [6, 4, 1], "largest_force_eV_per_angstrom": 0.066, "relaxation_settled": true, "thickest_mixed_layer_angstrom": 2.6, "contact_atoms": 33, "contact_atoms_over_3.6_angstrom_from_the_semiconductors": 18, "structure_from_the_learned_potential": {"lattice_angstrom": [[0.0, 5.44, 0.0], [-7.693, 0.0, 0.0], [2.401, 0.39, 38.136]], "species": ["Hf", "Hf", "W", "W", "W", "W", "Si", "Hf", "Hf", "W", "Si", "Si", "Hf", "Si", "Si", "Si", "Si", "Si", "Si", "Si", "Si", "Si", "Si", "Si", "Si", "Si", "Si", "Si", "Si", "Si", "Si", "Si", "Si", "Si", "Si", "Si", "Si", "Si", "Si", "Si", "Si", "Si", "Si", "Si", "Si", "Si", "Si", "Si", "Si", "Si", "Si", "Si", "Si", "Si", "Si", "Si", "Si", "Hf", "Si", "Si", "Hf", "Hf", "Si", "Si", "W", "W", "W", "W", "Hf", "Hf", "W", "W", "Hf", "W", "Hf", "W", "W", "W", "Hf", "W", "Hf", "W", "W", "W"], "cartesian_positions_angstrom": [[-3.216, 1.246, -15.061], [-5.156, 3.98, -15.062], [-0.341, 2.622, -15.022], [-0.344, 5.337, -15.034], [-6.112, 1.22, -13.764], [-2.26, 4.011, -13.716], [-4.201, 2.598, -12.829], [-1.387, 1.358, -12.389], [-6.968, 3.983, -12.39], [-4.168, 5.303, -12.241], [-1.902, 4.05, -11.288], [-6.377, 1.293, -11.333], [-4.073, 2.651, -10.189], [-0.161, 5.196, -9.91], [-3.844, 5.382, -9.662], [-1.877, 1.318, -9.539], [-5.87, 0.987, -9.033], [-7.713, 4.133, -7.772], [-3.781, 4.052, -7.694], [-1.857, 2.69, -7.641], [-5.792, 2.807, -7.624], [-5.766, 1.366, -5.759], [-1.917, 1.342, -5.741], [-3.844, 0.003, -5.78], [0.0, 0.0, -5.797], [-3.846, 4.08, -3.846], [0.0, 4.08, -3.846], [-1.923, 2.72, -3.846], [-5.77, 2.72, -3.846], [-1.923, 1.36, -1.923], [-5.77, 1.36, -1.923], [0.0, 0.0, -1.923], [-3.846, 0.0, -1.923], [0.0, 4.08, 0.0], [-3.846, 4.08, 0.0], [-5.77, 2.72, 0.0], [-1.923, 2.72, 0.0], [-5.77, 1.36, 1.923], [-1.923, 1.36, 1.923], [-3.846, 0.0, 1.923], [0.0, 0.0, 1.923], [-3.846, 4.08, 3.846], [0.0, 4.08, 3.846], [-1.923, 2.72, 3.846], [-5.77, 2.72, 3.846], [-1.93, 1.358, 5.784], [-5.77, 1.357, 5.768], [0.006, 0.008, 5.746], [-3.86, 0.0, 5.779], [-7.683, 4.056, 7.634], [-1.942, 2.765, 7.68], [-3.871, 4.076, 7.704], [-5.762, 2.662, 7.739], [-0.035, 0.127, 9.429], [-1.922, 1.475, 9.626], [-3.707, 5.355, 9.694], [-5.69, 1.378, 9.769], [-5.833, 3.988, 10.614], [-0.739, 4.316, 11.303], [-3.518, 2.063, 11.332], [-0.822, 1.708, 12.376], [-3.075, 4.518, 12.445], [-5.579, 0.241, 12.849], [-5.572, 3.014, 12.981], [-7.576, 4.384, 13.656], [-3.676, 1.646, 13.77], [-1.767, 3.026, 15.05], [-1.763, 0.294, 15.054], [-6.616, 1.627, 15.112], [-4.646, 4.368, 15.208], [-3.694, 1.65, 16.442], [-7.557, 4.365, 16.399], [-2.733, 4.369, 17.762], [-5.637, 0.286, 17.747], [-0.817, 1.648, 17.75], [-5.636, 3.006, 17.748], [-7.556, 4.367, 19.081], [-3.701, 1.647, 19.087], [-6.594, 1.649, 20.412], [-1.778, 3.008, 20.424], [-4.667, 4.367, 20.416], [-1.777, 0.285, 20.421], [-3.704, 1.643, 21.743], [-7.554, 4.371, 21.757]]}, "structure_relaxed_in_r2scan": {"lattice_angstrom": [[0.0, 5.44, 0.0], [-7.693, 0.0, 0.0], [2.302, 0.418, 38.077]], "species": ["Hf", "Hf", "W", "W", "W", "W", "Si", "Hf", "Hf", "W", "Si", "Si", "Hf", "Si", "Si", "Si", "Si", "Si", "Si", "Si", "Si", "Si", "Si", "Si", "Si", "Si", "Si", "Si", "Si", "Si", "Si", "Si", "Si", "Si", "Si", "Si", "Si", "Si", "Si", "Si", "Si", "Si", "Si", "Si", "Si", "Si", "Si", "Si", "Si", "Si", "Si", "Si", "Si", "Si", "Si", "Si", "Si", "Hf", "Si", "Si", "Hf", "Hf", "Si", "Si", "W", "W", "W", "W", "Hf", "Hf", "W", "W", "Hf", "W", "Hf", "W", "W", "W", "Hf", "W", "Hf", "W", "W", "W"], "cartesian_positions_angstrom": [[-3.122, 1.237, -15.051], [-5.056, 3.997, -15.038], [-0.242, 2.622, -14.994], [-0.257, 5.347, -15.004], [-6.008, 1.227, -13.704], [-2.184, 4.001, -13.7], [-4.087, 2.596, -12.849], [-1.326, 1.362, -12.397], [-6.928, 3.958, -12.399], [-4.129, 5.312, -12.257], [-1.876, 4.006, -11.251], [-6.463, 1.331, -11.284], [-4.082, 2.544, -10.221], [-0.153, 5.16, -9.9], [-3.886, 5.306, -9.702], [-1.915, 1.243, -9.575], [-5.881, 0.963, -9.008], [-7.772, 4.084, -7.773], [-3.836, 4.059, -7.692], [-1.929, 2.646, -7.689], [-5.824, 2.794, -7.614], [-5.797, 1.362, -5.754], [-1.941, 1.343, -5.748], [-3.864, 0.005, -5.774], [-0.027, -0.012, -5.812], [-3.846, 4.08, -3.846], [0.0, 4.08, -3.846], [-1.923, 2.72, -3.846], [-5.77, 2.72, -3.846], [-1.923, 1.36, -1.923], [-5.77, 1.36, -1.923], [0.0, 0.0, -1.923], [-3.846, 0.0, -1.923], [0.0, 4.08, 0.0], [-3.846, 4.08, 0.0], [-5.77, 2.72, 0.0], [-1.923, 2.72, 0.0], [-5.77, 1.36, 1.923], [-1.923, 1.36, 1.923], [-3.846, 0.0, 1.923], [0.0, 0.0, 1.923], [-3.846, 4.08, 3.846], [0.0, 4.08, 3.846], [-1.923, 2.72, 3.846], [-5.77, 2.72, 3.846], [-1.918, 1.352, 5.792], [-5.752, 1.35, 5.766], [0.023, -0.004, 5.75], [-3.846, -0.014, 5.789], [-7.645, 4.03, 7.626], [-1.92, 2.756, 7.693], [-3.856, 4.072, 7.726], [-5.726, 2.612, 7.758], [-0.009, 0.118, 9.386], [-1.867, 1.489, 9.653], [-3.632, 5.359, 9.717], [-5.626, 1.37, 9.832], [-5.812, 4.029, 10.572], [-0.75, 4.333, 11.297], [-3.572, 2.159, 11.31], [-0.924, 1.786, 12.444], [-3.07, 4.542, 12.495], [-5.6, 0.277, 12.816], [-5.607, 3.058, 12.968], [-7.581, 4.427, 13.678], [-3.715, 1.696, 13.781], [-1.802, 3.079, 15.08], [-1.792, 0.344, 15.068], [-6.633, 1.668, 15.126], [-4.668, 4.417, 15.216], [-3.719, 1.685, 16.443], [-7.554, 4.409, 16.394], [-2.737, 4.4, 17.746], [-5.646, 0.322, 17.766], [-0.826, 1.682, 17.735], [-5.645, 3.038, 17.761], [-7.562, 4.4, 19.069], [-3.711, 1.675, 19.081], [-6.589, 1.675, 20.41], [-1.786, 3.036, 20.396], [-4.675, 4.394, 20.412], [-1.785, 0.314, 20.395], [-3.703, 1.668, 21.729], [-7.562, 4.398, 21.729]]}}, {"contact_face": "(100)", "contact_strains_percent": [1.4, -4.4], "area_angstrom2": 83.7, "formula": "Hf27Si104W41", "electron_barrier_eV": 0.28, "hole_barrier_eV": 0.84, "interface_energy_J_per_m2": 0.25, "rough_electron_barriers_at_the_semiconductors_upper_and_lower_faces_from_the_field_in_its_middle_eV": [0.42, 0.13], "depth_of_the_deepest_atom_whose_bonding_differs_from_the_bulks_angstrom": 3.8, "k_mesh": [4, 4, 1], "largest_force_eV_per_angstrom": 0.07, "relaxation_settled": true, "thickest_mixed_layer_angstrom": 2.4, "contact_atoms": 68, "contact_atoms_over_3.6_angstrom_from_the_semiconductors": 39, "structure_from_the_learned_potential": {"lattice_angstrom": [[-7.693, 0.0, 0.0], [-3.846, -10.879, 0.0], [-2.658, -1.678, 38.573]], "species": ["W", "W", "W", "W", "W", "W", "Hf", "Hf", "Hf", "W", "W", "W", "W", "W", "W", "Hf", "Hf", "Hf", "Si", "Si", "Si", "Si", "Si", "Si", "Si", "Si", "Hf", "Hf", "Si", "Si", "Si", "Si", "Si", "Si", "Si", "Si", "Si", "Si", "Si", "Si", "Si", "Si", "Si", "Si", "Si", "Si", "Si", "Si", "Si", "Si", "Si", "Si", "Si", "Si", "Si", "Si", "Si", "Si", "Si", "Si", "Si", "Si", "Si", "Si", "Si", "Si", "Si", "Si", "Si", "Si", "Si", "Si", "Si", "Si", "Si", "Si", "Si", "Si", "Si", "Si", "Si", "Si", "Si", "Si", "Si", "Si", "Si", "Si", "Si", "Si", "Si", "Si", "Si", "Si", "Si", "Si", "Si", "Si", "Si", "Si", "Si", "Si", "Si", "Si", "Si", "Si", "Si", "Si", "Si", "Si", "Si", "Si", "Si", "Si", "Si", "Si", "Hf", "Si", "Si", "Si", "Si", "Si", "Si", "Si", "Hf", "Hf", "Hf", "W", "W", "W", "W", "W", "Si", "Hf", "Hf", "Hf", "W", "W", "W", "W", "W", "W", "Hf", "Hf", "Hf", "W", "W", "W", "W", "W", "W", "Hf", "Hf", "Hf", "W", "W", "W", "W", "W", "W", "Hf", "Hf", "Hf", "W", "W", "W", "W", "W", "W", "Hf", "Hf", "Hf"], "cartesian_positions_angstrom": [[-3.76, -8.889, -15.701], [-9.497, -10.752, -15.691], [-5.678, -7.069, -15.661], [-7.597, -5.257, -15.625], [-1.829, -3.47, -15.598], [-3.742, -1.679, -15.603], [-6.578, -9.86, -14.82], [-2.792, -6.164, -14.692], [-6.616, -2.576, -14.678], [-9.497, -8.907, -13.844], [-7.667, -7.06, -13.742], [-11.421, -10.758, -13.778], [-1.746, -1.666, -13.685], [-5.658, -5.219, -13.624], [-3.772, -3.451, -13.525], [-4.776, -7.975, -12.908], [-8.561, -4.359, -12.71], [-4.744, -0.726, -12.733], [-7.393, -9.157, -12.455], [-3.644, -5.494, -12.023], [-9.634, -7.153, -12.031], [-7.468, -1.678, -12.028], [-5.767, -3.311, -11.892], [-10.647, -9.536, -11.664], [-6.592, -6.198, -11.565], [-2.661, -2.406, -11.452], [-5.597, -10.689, -11.529], [-7.563, -8.097, -10.074], [-2.001, -3.883, -9.672], [-7.708, -5.217, -9.684], [-3.833, -0.269, -9.714], [-3.857, -5.28, -9.662], [-5.75, -3.945, -9.582], [-9.629, -9.828, -9.567], [-7.692, -0.316, -9.535], [-5.721, -9.792, -9.135], [-3.821, -6.763, -7.831], [-7.768, -6.702, -7.753], [-9.648, -8.193, -7.795], [-1.901, -2.734, -7.637], [-5.726, -2.705, -7.622], [-3.806, -1.384, -7.652], [-5.786, -8.048, -7.643], [-7.674, -1.449, -7.54], [-9.6, -9.492, -5.798], [-5.788, -9.482, -5.76], [-5.735, -4.117, -5.762], [-1.939, -4.11, -5.754], [-7.695, -5.427, -5.76], [-3.831, -5.494, -5.807], [-3.842, 0.021, -5.774], [-0.001, 0.047, -5.748], [-7.693, -6.8, -3.846], [-3.846, -6.8, -3.846], [-3.846, -1.36, -3.846], [-7.693, -1.36, -3.846], [-5.77, -2.72, -3.846], [-1.923, -2.72, -3.846], [-5.77, -8.159, -3.846], [-9.616, -8.159, -3.846], [-5.77, -4.08, -1.923], [-1.923, -4.08, -1.923], [-5.77, -9.519, -1.923], [-9.616, -9.519, -1.923], [-3.846, 0.0, -1.923], [0.0, 0.0, -1.923], [-3.846, -5.44, -1.923], [-7.693, -5.44, -1.923], [-3.846, -1.36, 0.0], [-7.693, -1.36, 0.0], [-3.846, -6.8, 0.0], [-7.693, -6.8, 0.0], [-5.77, -8.159, 0.0], [-9.616, -8.159, 0.0], [-1.923, -2.72, 0.0], [-5.77, -2.72, 0.0], [-5.77, -9.519, 1.923], [-9.616, -9.519, 1.923], [-1.923, -4.08, 1.923], [-5.77, -4.08, 1.923], [-3.846, -5.44, 1.923], [-7.693, -5.44, 1.923], [0.0, 0.0, 1.923], [-3.846, 0.0, 1.923], [-3.846, -6.8, 3.846], [-7.693, -6.8, 3.846], [-7.693, -1.36, 3.846], [-3.846, -1.36, 3.846], [-1.923, -2.72, 3.846], [-5.77, -2.72, 3.846], [-9.616, -8.159, 3.846], [-5.77, -8.159, 3.846], [-1.912, -4.112, 5.746], [-5.75, -4.101, 5.759], [-9.634, -9.479, 5.822], [-5.806, -9.518, 5.778], [-0.016, 0.052, 5.747], [-3.882, 0.032, 5.755], [-7.669, -5.47, 5.796], [-3.84, -5.479, 5.762], [-3.888, -6.896, 7.652], [-1.942, -2.644, 7.569], [-5.754, -2.645, 7.602], [-7.678, -1.338, 7.612], [-7.713, -6.881, 7.726], [-3.836, -1.296, 7.674], [-5.776, -8.273, 7.794], [-9.621, -8.226, 7.852], [-4.131, -5.32, 9.336], [-2.178, -4.041, 9.384], [-7.889, -5.301, 9.443], [-6.053, -3.898, 9.53], [-7.648, -0.417, 9.775], [-5.57, -9.708, 9.763], [-3.72, -0.14, 9.743], [-8.758, -8.998, 9.996], [-6.495, -7.354, 11.054], [-7.281, -2.396, 11.097], [-3.558, -6.393, 11.265], [-2.524, -3.238, 11.573], [-10.205, -10.391, 11.563], [-4.237, -1.583, 11.605], [-4.28, -8.795, 11.758], [-8.101, -5.457, 11.838], [-1.571, -0.578, 12.3], [-5.395, -4.27, 12.332], [-9.296, -7.896, 12.436], [-8.288, -3.344, 13.205], [-6.266, -1.483, 13.215], [-2.516, -5.13, 13.248], [-8.251, -10.532, 13.264], [-4.578, -7.005, 13.424], [-6.45, -8.669, 13.509], [-3.462, -2.418, 14.256], [-3.524, -9.703, 14.271], [-7.34, -6.074, 14.336], [-0.598, -1.509, 15.168], [-6.379, -10.595, 15.188], [-6.38, -3.316, 15.186], [-4.477, -5.131, 15.212], [-8.336, -8.782, 15.244], [-2.566, -6.969, 15.234], [-5.421, -0.609, 16.147], [-5.454, -7.874, 16.187], [-1.573, -4.232, 16.151], [-4.468, -3.326, 17.114], [-4.484, -10.596, 17.112], [-8.332, -6.956, 17.139], [-6.401, -5.135, 17.137], [-2.538, -1.54, 17.133], [-10.272, -8.775, 17.155], [-7.352, -2.429, 18.092], [-7.362, -9.684, 18.105], [-3.521, -6.047, 18.108], [-2.55, -3.34, 19.06], [-10.249, -10.592, 19.058], [-6.402, -6.955, 19.067], [-8.32, -5.145, 19.069], [-4.474, -1.524, 19.058], [-4.481, -8.77, 19.068], [-1.588, -0.62, 20.014], [-9.289, -7.856, 20.035], [-5.435, -4.245, 20.035], [-8.318, -3.351, 21.006], [-8.326, -10.584, 20.979], [-4.485, -6.942, 21.016], [-2.552, -5.15, 21.012], [-6.392, -1.54, 20.982], [-6.4, -8.753, 20.993], [-3.506, -2.452, 21.949], [-3.514, -9.67, 21.94], [-7.36, -6.045, 22.002]]}, "structure_relaxed_in_r2scan": {"lattice_angstrom": [[-7.693, 0.0, 0.0], [-3.846, -10.879, 0.0], [-2.695, -1.617, 38.625]], "species": ["W", "W", "W", "W", "W", "W", "Hf", "Hf", "Hf", "W", "W", "W", "W", "W", "W", "Hf", "Hf", "Hf", "Si", "Si", "Si", "Si", "Si", "Si", "Si", "Si", "Hf", "Hf", "Si", "Si", "Si", "Si", "Si", "Si", "Si", "Si", "Si", "Si", "Si", "Si", "Si", "Si", "Si", "Si", "Si", "Si", "Si", "Si", "Si", "Si", "Si", "Si", "Si", "Si", "Si", "Si", "Si", "Si", "Si", "Si", "Si", "Si", "Si", "Si", "Si", "Si", "Si", "Si", "Si", "Si", "Si", "Si", "Si", "Si", "Si", "Si", "Si", "Si", "Si", "Si", "Si", "Si", "Si", "Si", "Si", "Si", "Si", "Si", "Si", "Si", "Si", "Si", "Si", "Si", "Si", "Si", "Si", "Si", "Si", "Si", "Si", "Si", "Si", "Si", "Si", "Si", "Si", "Si", "Si", "Si", "Si", "Si", "Si", "Si", "Si", "Si", "Hf", "Si", "Si", "Si", "Si", "Si", "Si", "Si", "Hf", "Hf", "Hf", "W", "W", "W", "W", "W", "Si", "Hf", "Hf", "Hf", "W", "W", "W", "W", "W", "W", "Hf", "Hf", "Hf", "W", "W", "W", "W", "W", "W", "Hf", "Hf", "Hf", "W", "W", "W", "W", "W", "W", "Hf", "Hf", "Hf", "W", "W", "W", "W", "W", "W", "Hf", "Hf", "Hf"], "cartesian_positions_angstrom": [[-3.706, -8.917, -15.728], [-9.462, -10.774, -15.729], [-5.654, -7.096, -15.688], [-7.56, -5.294, -15.656], [-1.793, -3.497, -15.633], [-3.702, -1.715, -15.639], [-6.541, -9.89, -14.852], [-2.755, -6.188, -14.737], [-6.58, -2.596, -14.766], [-9.471, -8.95, -13.871], [-7.624, -7.084, -13.75], [-11.393, -10.781, -13.816], [-1.717, -1.701, -13.733], [-5.63, -5.244, -13.653], [-3.725, -3.48, -13.538], [-4.763, -8.004, -12.956], [-8.522, -4.409, -12.742], [-4.673, -0.776, -12.792], [-7.402, -9.206, -12.469], [-3.651, -5.555, -12.019], [-9.636, -7.175, -12.034], [-7.437, -1.716, -12.073], [-5.758, -3.312, -11.892], [-10.644, -9.52, -11.679], [-6.538, -6.209, -11.567], [-2.555, -2.431, -11.453], [-5.572, -10.716, -11.573], [-7.644, -8.066, -10.146], [-1.989, -3.863, -9.627], [-7.713, -5.222, -9.698], [-3.849, -0.268, -9.786], [-3.844, -5.281, -9.666], [-5.743, -3.948, -9.588], [-9.666, -9.852, -9.582], [-7.716, -0.348, -9.531], [-5.747, -9.77, -9.205], [-3.84, -6.777, -7.84], [-7.772, -6.684, -7.765], [-9.659, -8.194, -7.814], [-1.941, -2.719, -7.597], [-5.737, -2.696, -7.626], [-3.832, -1.343, -7.685], [-5.809, -8.065, -7.66], [-7.704, -1.45, -7.524], [-9.603, -9.48, -5.805], [-5.793, -9.479, -5.762], [-5.749, -4.113, -5.768], [-1.966, -4.116, -5.743], [-7.712, -5.429, -5.76], [-3.852, -5.504, -5.812], [-3.85, 0.022, -5.778], [-0.002, 0.051, -5.747], [-7.693, -6.8, -3.846], [-3.846, -6.8, -3.846], [-3.846, -1.36, -3.846], [-7.693, -1.36, -3.846], [-5.77, -2.72, -3.846], [-1.923, -2.72, -3.846], [-5.77, -8.159, -3.846], [-9.616, -8.159, -3.846], [-5.77, -4.08, -1.923], [-1.923, -4.08, -1.923], [-5.77, -9.519, -1.923], [-9.616, -9.519, -1.923], [-3.846, 0.0, -1.923], [0.0, 0.0, -1.923], [-3.846, -5.44, -1.923], [-7.693, -5.44, -1.923], [-3.846, -1.36, 0.0], [-7.693, -1.36, 0.0], [-3.846, -6.8, 0.0], [-7.693, -6.8, 0.0], [-5.77, -8.159, 0.0], [-9.616, -8.159, 0.0], [-1.923, -2.72, 0.0], [-5.77, -2.72, 0.0], [-5.77, -9.519, 1.923], [-9.616, -9.519, 1.923], [-1.923, -4.08, 1.923], [-5.77, -4.08, 1.923], [-3.846, -5.44, 1.923], [-7.693, -5.44, 1.923], [0.0, 0.0, 1.923], [-3.846, 0.0, 1.923], [-3.846, -6.8, 3.846], [-7.693, -6.8, 3.846], [-7.693, -1.36, 3.846], [-3.846, -1.36, 3.846], [-1.923, -2.72, 3.846], [-5.77, -2.72, 3.846], [-9.616, -8.159, 3.846], [-5.77, -8.159, 3.846], [-1.911, -4.111, 5.756], [-5.754, -4.116, 5.754], [-9.608, -9.484, 5.821], [-5.786, -9.532, 5.768], [0.009, 0.044, 5.744], [-3.868, 0.021, 5.74], [-7.672, -5.472, 5.786], [-3.834, -5.497, 5.774], [-3.849, -6.952, 7.647], [-1.93, -2.644, 7.587], [-5.78, -2.682, 7.603], [-7.675, -1.316, 7.632], [-7.688, -6.885, 7.711], [-3.869, -1.337, 7.635], [-5.762, -8.316, 7.792], [-9.567, -8.269, 7.878], [-4.076, -5.343, 9.294], [-2.136, -4.019, 9.43], [-7.854, -5.326, 9.463], [-6.004, -3.912, 9.566], [-7.693, -0.395, 9.807], [-5.791, -9.682, 9.836], [-3.852, -0.237, 9.706], [-8.612, -8.947, 10.04], [-6.485, -7.304, 11.076], [-7.324, -2.38, 11.113], [-3.589, -6.341, 11.29], [-2.534, -3.186, 11.599], [-10.243, -10.342, 11.584], [-4.232, -1.555, 11.629], [-4.248, -8.711, 11.736], [-8.098, -5.424, 11.899], [-1.578, -0.562, 12.383], [-5.423, -4.194, 12.375], [-9.338, -7.845, 12.477], [-8.284, -3.297, 13.259], [-6.281, -1.44, 13.243], [-2.538, -5.088, 13.291], [-8.276, -10.47, 13.273], [-4.578, -6.957, 13.454], [-6.419, -8.648, 13.525], [-3.471, -2.364, 14.319], [-3.536, -9.652, 14.267], [-7.343, -6.015, 14.388], [-0.604, -1.468, 15.208], [-6.382, -10.554, 15.212], [-6.389, -3.275, 15.227], [-4.47, -5.093, 15.244], [-8.344, -8.746, 15.256], [-2.562, -6.918, 15.264], [-5.429, -0.567, 16.166], [-5.454, -7.831, 16.211], [-1.577, -4.19, 16.184], [-4.471, -3.288, 17.151], [-4.483, -10.551, 17.141], [-8.326, -6.926, 17.168], [-6.404, -5.096, 17.171], [-2.55, -1.493, 17.153], [-10.264, -8.736, 17.178], [-7.357, -2.393, 18.11], [-7.362, -9.644, 18.123], [-3.519, -6.01, 18.13], [-2.549, -3.302, 19.084], [-10.254, -10.56, 19.08], [-6.404, -6.921, 19.094], [-8.324, -5.117, 19.098], [-4.478, -1.489, 19.079], [-4.484, -8.731, 19.086], [-1.595, -0.588, 20.036], [-9.291, -7.829, 20.064], [-5.438, -4.215, 20.062], [-8.322, -3.314, 21.021], [-8.326, -10.553, 21.003], [-4.488, -6.918, 21.043], [-2.553, -5.12, 21.026], [-6.39, -1.505, 21.006], [-6.4, -8.722, 21.021], [-3.506, -2.424, 21.971], [-3.508, -9.633, 21.973], [-7.366, -6.014, 22.026]]}}, {"contact_face": "(100)", "contact_strains_percent": [1.4, -4.4], "area_angstrom2": 83.7, "formula": "Hf26Si112W42", "electron_barrier_eV": 0.31, "hole_barrier_eV": 0.81, "interface_energy_J_per_m2": 0.17, "k_mesh": [6, 2, 1], "largest_force_eV_per_angstrom": 0.036, "relaxation_settled": true, "thickest_mixed_layer_angstrom": 0.6, "contact_atoms": 68, "contact_atoms_over_3.6_angstrom_from_the_semiconductors": 42, "structure_from_the_learned_potential": {"lattice_angstrom": [[0.0, 5.44, 0.0], [-15.386, 0.0, 0.0], [-4.714, 0.003, 40.264]], "species": ["W", "W", "W", "W", "W", "W", "Hf", "Hf", "Hf", "W", "W", "W", "W", "W", "W", "Hf", "Hf", "Hf", "Si", "Si", "Si", "Si", "Si", "Si", "Si", "Hf", "Si", "Si", "Si", "Si", "Si", "Si", "Si", "Si", "Si", "Si", "Si", "Si", "Si", "Si", "Si", "Si", "Si", "Si", "Si", "Si", "Si", "Si", "Si", "Si", "Si", "Si", "Si", "Si", "Si", "Si", "Si", "Si", "Si", "Si", "Si", "Si", "Si", "Si", "Si", "Si", "Si", "Si", "Si", "Si", "Si", "Si", "Si", "Si", "Si", "Si", "Si", "Si", "Si", "Si", "Si", "Si", "Si", "Si", "Si", "Si", "Si", "Si", "Si", "Si", "Si", "Si", "Si", "Si", "Si", "Si", "Si", "Si", "Si", "Si", "Si", "Si", "Si", "Si", "Si", "Si", "Si", "Si", "Si", "Si", "Si", "Si", "Si", "Si", "Si", "Si", "Si", "Si", "Si", "Si", "Si", "Si", "Si", "Si", "Hf", "Si", "Si", "Si", "Si", "Si", "Si", "Si", "Hf", "Hf", "Hf", "W", "W", "W", "W", "W", "W", "Hf", "Hf", "Hf", "W", "W", "W", "W", "W", "W", "Hf", "Hf", "Hf", "W", "W", "W", "W", "W", "W", "Hf", "Hf", "Hf", "W", "W", "W", "W", "W", "W", "Hf", "Hf", "Hf", "W", "W", "W", "W", "W", "W", "Hf", "Hf", "Hf"], "cartesian_positions_angstrom": [[-4.369, 4.855, -17.266], [-4.362, 2.149, -17.259], [-14.63, 4.845, -17.256], [-14.638, 2.138, -17.253], [-9.513, 2.145, -17.215], [-9.514, 4.856, -17.207], [-6.95, 3.5, -16.31], [-12.064, 3.485, -16.297], [-1.809, 3.561, -16.296], [-5.671, 0.783, -15.341], [-13.34, 0.74, -15.32], [-3.084, 0.821, -15.312], [-0.542, 0.819, -15.308], [-8.201, 0.788, -15.279], [-10.782, 0.765, -15.188], [-4.402, 3.512, -14.444], [-14.628, 3.486, -14.42], [-9.52, 3.484, -14.341], [-1.831, 2.393, -13.81], [-12.17, 2.299, -13.758], [-6.879, 4.698, -13.722], [-6.907, 2.299, -13.708], [-12.098, 4.713, -13.671], [-4.358, 0.619, -13.129], [-14.642, 0.678, -13.116], [-1.811, 5.009, -13.101], [-9.394, 0.932, -13.018], [-5.44, 2.227, -11.807], [-8.202, 4.704, -11.781], [-13.435, 2.491, -11.659], [-3.86, 3.991, -11.539], [-15.23, 4.021, -11.512], [-9.649, 2.83, -11.501], [-11.64, 4.066, -11.445], [-1.841, 2.657, -11.45], [-5.749, 1.345, -9.647], [-7.723, 0.092, -9.633], [-11.499, 0.08, -9.605], [-13.455, 1.355, -9.607], [-1.911, 1.236, -9.599], [-3.886, 5.361, -9.612], [-15.316, 5.385, -9.593], [-9.596, 1.489, -9.559], [-7.688, 4.114, -7.733], [-1.914, 2.67, -7.702], [-5.775, 2.73, -7.732], [-11.535, 4.14, -7.685], [-13.44, 2.743, -7.701], [-3.831, 4.041, -7.682], [-15.383, 4.047, -7.675], [-9.622, 2.791, -7.637], [-13.462, 1.371, -5.778], [-9.607, 1.368, -5.763], [-5.767, 1.37, -5.792], [-1.92, 1.342, -5.763], [-11.541, 0.025, -5.752], [-7.683, 0.008, -5.78], [-3.849, -0.006, -5.774], [0.005, -0.004, -5.768], [-11.539, 4.08, -3.846], [-7.693, 4.08, -3.846], [-3.846, 4.08, -3.846], [0.0, 4.08, -3.846], [-9.616, 2.72, -3.846], [-5.77, 2.72, -3.846], [-1.923, 2.72, -3.846], [-13.462, 2.72, -3.846], [-9.616, 1.36, -1.923], [-5.77, 1.36, -1.923], [-1.923, 1.36, -1.923], [-13.462, 1.36, -1.923], [-7.693, 0.0, -1.923], [-3.846, 0.0, -1.923], [0.0, 0.0, -1.923], [-11.539, 0.0, -1.923], [-7.693, 4.08, 0.0], [-3.846, 4.08, 0.0], [0.0, 4.08, 0.0], [-11.539, 4.08, 0.0], [-5.77, 2.72, 0.0], [-1.923, 2.72, 0.0], [-13.462, 2.72, 0.0], [-9.616, 2.72, 0.0], [-5.77, 1.36, 1.923], [-1.923, 1.36, 1.923], [-13.462, 1.36, 1.923], [-9.616, 1.36, 1.923], [-3.846, 0.0, 1.923], [0.0, 0.0, 1.923], [-11.539, 0.0, 1.923], [-7.693, 0.0, 1.923], [-3.846, 4.08, 3.846], [0.0, 4.08, 3.846], [-11.539, 4.08, 3.846], [-7.693, 4.08, 3.846], [-1.923, 2.72, 3.846], [-13.462, 2.72, 3.846], [-9.616, 2.72, 3.846], [-5.77, 2.72, 3.846], [-1.926, 1.397, 5.775], [-13.464, 1.322, 5.75], [-9.621, 1.32, 5.752], [-5.773, 1.383, 5.802], [-0.02, 0.01, 5.773], [-11.544, -0.043, 5.783], [-7.685, -0.0, 5.794], [-3.842, 0.055, 5.723], [-11.546, 3.945, 7.668], [-0.003, 4.055, 7.671], [-1.96, 2.778, 7.691], [-3.866, 4.188, 7.639], [-13.527, 2.651, 7.671], [-5.743, 2.798, 7.705], [-9.57, 2.633, 7.685], [-7.712, 4.06, 7.714], [-11.613, 5.357, 9.519], [-1.807, 1.316, 9.531], [-13.606, 1.281, 9.588], [-3.812, 0.099, 9.58], [-9.603, 1.256, 9.61], [-15.388, 5.179, 9.729], [-5.255, 1.975, 9.853], [-8.011, 4.942, 9.875], [-4.066, 3.647, 11.095], [-11.656, 2.297, 11.167], [-14.218, 3.407, 11.195], [-9.105, 3.345, 11.204], [-1.359, 1.995, 11.746], [-6.561, 5.02, 11.786], [-6.581, 1.977, 11.798], [-1.289, 5.025, 11.842], [-11.634, 5.118, 11.884], [-3.95, 0.765, 12.421], [-14.222, 0.779, 12.499], [-9.063, 0.795, 12.52], [-2.681, 3.485, 13.263], [-12.922, 3.544, 13.38], [-5.262, 3.51, 13.355], [-10.38, 3.546, 13.386], [-0.123, 3.467, 13.407], [-7.793, 3.501, 13.417], [-11.651, 0.847, 14.373], [-1.397, 0.769, 14.377], [-6.51, 0.782, 14.39], [-3.945, 2.138, 15.287], [-3.946, 4.867, 15.294], [-14.205, 4.864, 15.332], [-14.213, 2.131, 15.337], [-9.098, 4.874, 15.337], [-9.09, 2.139, 15.344], [-1.398, 3.498, 16.25], [-11.655, 3.523, 16.284], [-6.511, 3.506, 16.259], [-0.118, 0.776, 17.247], [-10.374, 0.796, 17.252], [-5.235, 0.785, 17.226], [-12.935, 0.792, 17.253], [-7.796, 0.787, 17.244], [-2.673, 0.778, 17.222], [-14.222, 3.504, 18.223], [-9.087, 3.512, 18.216], [-3.952, 3.502, 18.196], [-11.658, 2.149, 19.183], [-6.515, 2.151, 19.162], [-1.395, 2.139, 19.172], [-11.658, 4.871, 19.182], [-6.515, 4.868, 19.162], [-1.392, 4.858, 19.173], [-14.224, 0.784, 20.149], [-9.088, 0.792, 20.129], [-3.953, 0.784, 20.122], [-12.938, 3.506, 21.118], [-7.8, 3.514, 21.091], [-2.67, 3.495, 21.098], [-10.378, 3.507, 21.1], [-5.239, 3.51, 21.09], [-0.116, 3.498, 21.123], [-11.664, 0.786, 22.083], [-6.519, 0.8, 22.058], [-1.391, 0.777, 22.094]]}, "structure_relaxed_in_r2scan": {"lattice_angstrom": [[0.0, 5.44, 0.0], [-15.386, 0.0, 0.0], [-4.699, 0.026, 40.342]], "species": ["W", "W", "W", "W", "W", "W", "Hf", "Hf", "Hf", "W", "W", "W", "W", "W", "W", "Hf", "Hf", "Hf", "Si", "Si", "Si", "Si", "Si", "Si", "Si", "Hf", "Si", "Si", "Si", "Si", "Si", "Si", "Si", "Si", "Si", "Si", "Si", "Si", "Si", "Si", "Si", "Si", "Si", "Si", "Si", "Si", "Si", "Si", "Si", "Si", "Si", "Si", "Si", "Si", "Si", "Si", "Si", "Si", "Si", "Si", "Si", "Si", "Si", "Si", "Si", "Si", "Si", "Si", "Si", "Si", "Si", "Si", "Si", "Si", "Si", "Si", "Si", "Si", "Si", "Si", "Si", "Si", "Si", "Si", "Si", "Si", "Si", "Si", "Si", "Si", "Si", "Si", "Si", "Si", "Si", "Si", "Si", "Si", "Si", "Si", "Si", "Si", "Si", "Si", "Si", "Si", "Si", "Si", "Si", "Si", "Si", "Si", "Si", "Si", "Si", "Si", "Si", "Si", "Si", "Si", "Si", "Si", "Si", "Si", "Hf", "Si", "Si", "Si", "Si", "Si", "Si", "Si", "Hf", "Hf", "Hf", "W", "W", "W", "W", "W", "W", "Hf", "Hf", "Hf", "W", "W", "W", "W", "W", "W", "Hf", "Hf", "Hf", "W", "W", "W", "W", "W", "W", "Hf", "Hf", "Hf", "W", "W", "W", "W", "W", "W", "Hf", "Hf", "Hf", "W", "W", "W", "W", "W", "W", "Hf", "Hf", "Hf"], "cartesian_positions_angstrom": [[-4.384, 4.8, -17.321], [-4.377, 2.084, -17.316], [-14.635, 4.802, -17.311], [-14.642, 2.083, -17.31], [-9.52, 2.096, -17.27], [-9.516, 4.817, -17.265], [-6.956, 3.453, -16.376], [-12.073, 3.461, -16.372], [-1.814, 3.481, -16.372], [-5.676, 0.722, -15.369], [-13.344, 0.701, -15.361], [-3.092, 0.749, -15.386], [-0.549, 0.739, -15.376], [-8.211, 0.742, -15.319], [-10.78, 0.743, -15.244], [-4.411, 3.467, -14.531], [-14.626, 3.461, -14.496], [-9.52, 3.42, -14.417], [-1.832, 2.288, -13.828], [-12.203, 2.284, -13.81], [-6.922, 4.634, -13.764], [-6.882, 2.266, -13.748], [-12.072, 4.669, -13.71], [-4.293, 0.596, -13.14], [-14.706, 0.632, -13.113], [-1.827, 4.856, -13.205], [-9.41, 0.937, -13.032], [-5.433, 2.188, -11.816], [-8.191, 4.731, -11.772], [-13.49, 2.435, -11.671], [-3.905, 4.036, -11.558], [-15.204, 4.081, -11.536], [-9.656, 2.855, -11.515], [-11.709, 4.042, -11.462], [-1.853, 2.709, -11.484], [-5.743, 1.353, -9.618], [-7.717, 0.104, -9.606], [-11.503, 0.075, -9.617], [-13.468, 1.353, -9.578], [-1.908, 1.28, -9.612], [-3.875, 5.378, -9.604], [-15.327, 5.388, -9.581], [-9.607, 1.498, -9.573], [-7.693, 4.115, -7.719], [-1.914, 2.672, -7.688], [-5.77, 2.748, -7.718], [-11.532, 4.146, -7.692], [-13.436, 2.754, -7.695], [-3.821, 4.052, -7.675], [-15.39, 4.05, -7.667], [-9.626, 2.789, -7.641], [-13.458, 1.376, -5.777], [-9.608, 1.371, -5.764], [-5.767, 1.372, -5.788], [-1.919, 1.342, -5.754], [-11.538, 0.024, -5.755], [-7.683, 0.012, -5.776], [-3.846, -0.003, -5.769], [0.007, -0.002, -5.766], [-11.539, 4.08, -3.846], [-7.693, 4.08, -3.846], [-3.846, 4.08, -3.846], [0.0, 4.08, -3.846], [-9.616, 2.72, -3.846], [-5.77, 2.72, -3.846], [-1.923, 2.72, -3.846], [-13.462, 2.72, -3.846], [-9.616, 1.36, -1.923], [-5.77, 1.36, -1.923], [-1.923, 1.36, -1.923], [-13.462, 1.36, -1.923], [-7.693, 0.0, -1.923], [-3.846, 0.0, -1.923], [0.0, 0.0, -1.923], [-11.539, 0.0, -1.923], [-7.693, 4.08, 0.0], [-3.846, 4.08, 0.0], [0.0, 4.08, 0.0], [-11.539, 4.08, 0.0], [-5.77, 2.72, 0.0], [-1.923, 2.72, 0.0], [-13.462, 2.72, 0.0], [-9.616, 2.72, 0.0], [-5.77, 1.36, 1.923], [-1.923, 1.36, 1.923], [-13.462, 1.36, 1.923], [-9.616, 1.36, 1.923], [-3.846, 0.0, 1.923], [0.0, 0.0, 1.923], [-11.539, 0.0, 1.923], [-7.693, 0.0, 1.923], [-3.846, 4.08, 3.846], [0.0, 4.08, 3.846], [-11.539, 4.08, 3.846], [-7.693, 4.08, 3.846], [-1.923, 2.72, 3.846], [-13.462, 2.72, 3.846], [-9.616, 2.72, 3.846], [-5.77, 2.72, 3.846], [-1.928, 1.409, 5.779], [-13.462, 1.329, 5.744], [-9.634, 1.332, 5.749], [-5.771, 1.387, 5.791], [-0.022, 0.02, 5.766], [-11.546, -0.037, 5.777], [-7.69, 0.017, 5.782], [-3.838, 0.06, 5.72], [-11.554, 3.995, 7.688], [0.004, 4.067, 7.651], [-1.959, 2.788, 7.696], [-3.858, 4.208, 7.648], [-13.523, 2.665, 7.66], [-5.748, 2.817, 7.678], [-9.584, 2.656, 7.679], [-7.718, 4.072, 7.688], [-11.611, 5.427, 9.556], [-1.756, 1.316, 9.54], [-13.644, 1.355, 9.611], [-3.81, 0.132, 9.585], [-9.561, 1.316, 9.632], [-15.357, 5.15, 9.743], [-5.273, 2.01, 9.845], [-8.029, 4.913, 9.884], [-4.056, 3.66, 11.103], [-11.64, 2.152, 11.27], [-14.15, 3.367, 11.184], [-9.171, 3.326, 11.21], [-1.391, 1.962, 11.782], [-6.586, 5.0, 11.818], [-6.546, 1.928, 11.834], [-1.261, 5.017, 11.882], [-11.634, 5.024, 11.9], [-3.945, 0.712, 12.482], [-14.225, 0.759, 12.568], [-9.056, 0.762, 12.601], [-2.686, 3.478, 13.313], [-12.918, 3.476, 13.445], [-5.256, 3.478, 13.387], [-10.375, 3.484, 13.454], [-0.123, 3.437, 13.433], [-7.791, 3.459, 13.439], [-11.652, 0.779, 14.44], [-1.394, 0.758, 14.44], [-6.51, 0.751, 14.444], [-3.951, 2.116, 15.332], [-3.947, 4.835, 15.338], [-14.21, 4.822, 15.378], [-14.217, 2.102, 15.38], [-9.089, 4.823, 15.384], [-9.082, 2.099, 15.388], [-1.397, 3.471, 16.29], [-11.654, 3.474, 16.332], [-6.508, 3.469, 16.292], [-0.116, 0.749, 17.279], [-10.373, 0.75, 17.292], [-5.236, 0.752, 17.261], [-12.931, 0.749, 17.292], [-7.792, 0.747, 17.276], [-2.666, 0.753, 17.261], [-14.222, 3.471, 18.255], [-9.08, 3.471, 18.244], [-3.949, 3.472, 18.218], [-11.655, 2.112, 19.214], [-6.512, 2.112, 19.19], [-1.392, 2.112, 19.205], [-11.655, 4.832, 19.218], [-6.511, 4.832, 19.194], [-1.389, 4.832, 19.204], [-14.218, 0.754, 20.19], [-9.087, 0.753, 20.164], [-3.945, 0.753, 20.153], [-12.931, 3.476, 21.147], [-7.794, 3.473, 21.116], [-2.665, 3.472, 21.13], [-10.375, 3.471, 21.133], [-5.236, 3.472, 21.117], [-0.116, 3.476, 21.148], [-11.658, 0.755, 22.117], [-6.512, 0.758, 22.076], [-1.384, 0.757, 22.119]]}}], "notes_on_the_results": {"notes": ["in 2 of its 3 cells the two crystals have mixed, so the interface isn't abrupt: the barrier there is that of the mixed layer found, and not of the contact's own crystal and face, and the interface energy includes the heat of that reaction, as far as this thin cell and short search let it go", "the search could add or remove atoms at the chemical potentials given, as if from a reservoir, and the interface energy includes what that gained; had the two crystals been their only source, with pure elements left over, the same cells would give 0.36 J/m², or less if those elements reacted in turn"]}, "run_times": ["structure search with the learned potential PET-MAD, 3 runs (84 to 180 atoms): 551 to 704 s each on 16 vCPUs (AMD EPYC).", "r²SCAN relaxation in our DFT code, 3 runs (84 to 180 atoms): 93 to 573 s each on 16 vCPUs (AMD EPYC).", "r²SCAN single point in our DFT code (84 atoms): 212 s on 16 vCPUs (AMD EPYC).", "r²SCAN single point in our DFT code, 2 runs (172 to 180 atoms): 228 to 302 s each on 16 vCPUs (AMD EPYC)."]}